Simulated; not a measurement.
{"material": "amorphous Zr₆₆Ta₃₄", "nominal_atomic_percent": {"Ta": 34.0, "Zr": 66.0}, "how_its_cells_were_made": "The learned potential PET-MAD-S 1.6 cooled 6 melts of about 100 atoms (starting temperature 2200 to 2600 K) at 19 to 52 K/ps, with its pressure corrected to DFT's, to 45% of their starting temperature, and then to 300 K in a few ps. VASP, in r²SCAN at one k-point, without spin, then relaxed each glass's atoms and volume at 0 K. So fast a quench leaves more disorder than a real glass has, and the composition may really crystallise or unmix.", "remarks": ["Some of these results are doubtful; see the notes after them."], "cells": 5, "density": {"method": "The volume that VASP's r²SCAN gave after the learned potential's quench.", "known_error": "Against 31 measured amorphous metals it was 3% high on average, and its root-mean-square error in a change was 9%.", "g_per_cm3": 9.35}, "resistivity": {"method": "Calculated by the Kubo–Greenwood formula, in r²SCAN without spin, by our plane-wave PAW DFT code, at 500 eV on a shifted 3×3×3 mesh. The formula's delta function is broadened to a half-width of 0.1 eV at 1/e of its height. The cells' conductivities are averaged over the axes and then over the cells. The structure is VASP's relaxed one, with no thermal motion, so the temperature enters only by the Fermi function. Spin–orbit coupling, localisation beyond the cell, and a real sample's impurities, voids and surfaces are left out.", "known_error": "It narrowly missed our bar on 93 measured amorphous metals with under 40% of Mn, Fe and Co. It was about 10% low on average, and the root-mean-square error of the logarithm was 26% (32% among films), against 53% for one constant. By a split made afterwards, the 71 that are based on transition metals give 21% against 28%, with 83% of clearly different pairs in the right order, where our bar is 85%. All ten that measure over 300 µΩ cm came out at 0.4 to 0.7 of that. Only one of the 93 held nitrogen, and none was a boride or phosphide of an early transition metal.", "numerical_tests": "In tests on other cells, a 4×4×4 mesh moved seven resistivities by −2 to +7%. In PBEsol, 200 atoms moved three glasses' by about 1%, and raised a better conductor's by 19%. Our own sum on VASP's matrix elements agreed within 3% in three cells, in r²SCAN and PBEsol.", "cautions": ["Some of these results are doubtful; see the notes after them."], "at_300_k_microohm_cm": 138.0, "its_standard_error_over_the_cells": 2.0, "by_cell_microohm_cm": {"1": 139.0, "2": 134.0, "3": 144.0, "4": 138.0, "5": 133.0}, "at_other_broadenings_microohm_cm": {"0.05 eV": 138.0, "0.2 eV": 135.0, "0.4 eV": 131.0}, "notes_on_the_results": {"cautions": ["In cells 1 and 4, Bragg reflections are stronger than in most of our glasses, and such partial order can lower the resistivity.", "In cells 1 and 3, the program found no broadening at which the conductivity is level at 300 K.", "Among the checked alloys that were calculated at 100 to 200 µΩ cm, one constant did as well as this method (22%), so a small difference from another such alloy may not be real."]}}, "thermal_conductivity": {"method": "The electrons' part is from the same Kubo–Greenwood sums, in r²SCAN without spin, by our plane-wave PAW DFT code. The vibrations' part is by the harmonic theory of Allen and Feldman, in r²SCAN without spin, by our plane-wave PAW DFT code. That relaxed the atoms of cells 1 and 2 again, and found the force constants by perturbation theory, at 500 eV and Γ with the levels smeared by 0.2 eV. They were interpolated to 4×4×4 wavevectors, and the theory's delta function was given a standard deviation of 0.41 meV. The structure is frozen at every temperature. Anharmonicity and the long free paths of sound waves are left out.", "known_error": "It failed our check on 17 totals from laboratories, with a root-mean-square error of the logarithm of 44%, against 42% for a guess from one resistivity for all. Without one paper's three Fe–Sn films, whose values are indirect, those are 27 and 39%. By a split made afterwards, the seven non-magnetic ones, all bulk glasses of Zr or Pd, give 9 and 15%, but are too few to judge by. The electrons' part has the resistivity's error. In five non-magnetic glasses the vibrations' part was 0.4 to 0.8 of what the measured total leaves after the Wiedemann–Franz law. Only room temperature was compared.", "cautions": ["Some of these results are doubtful; see the notes after them."], "total_at_300_k_w_per_m_k": 5.87, "electrons_part_at_300_k_w_per_m_k": 5.36, "their_lorenz_number_v2_per_k2": 2.46e-08, "vibrations_part_at_300_k_w_per_m_k": 0.52, "total_by_temperature_w_per_m_k": {"100 K": 2.21, "150 K": 3.15, "200 K": 4.06, "250 K": 4.97, "300 K": 5.87, "400 K": 7.68, "500 K": 9.5, "600 K": 11.3}, "notes_on_the_results": {"cautions": ["In cell 1, some interpolated modes away from Γ are imaginary, and are left out."]}}, "thermopower": {"method": "The same Kubo–Greenwood sums, in r²SCAN without spin, by our plane-wave PAW DFT code.", "known_error": "It isn't converged in the mesh or the broadening, and halving or doubling that flipped its sign in about a third of 270 alloys. In three papers' nine glasses, eight of them based on Ca or Ga, its sign was right, and its root-mean-square error was 4 µV/K, against 6 for guessing zero. It didn't follow their changes with composition.", "at_300_k_microvolt_per_k": 3.3, "its_standard_error_over_the_cells": 1.0, "at_other_broadenings_microvolt_per_k": {"0.05 eV": 2.5, "0.2 eV": 3.2}}, "density_of_states": {"method": "Our sums over the same levels, in r²SCAN without spin, by our plane-wave PAW DFT code, each broadened by exp(−x²/s²) with s = 0.15 eV, and counting both spins.", "known_error": "It wasn't checked against measurements. A measured Sommerfeld coefficient is larger than the bare one, by the electrons' coupling to vibrations and spins.", "at_the_fermi_level_per_ev_and_atom": 1.1, "bare_sommerfeld_coefficient_mj_per_k2_and_mole_of_atoms": 2.6, "by_depth_below_the_fermi_level_per_ev_and_atom": {"0.5 eV": 1.38, "1 eV": 1.46, "1.5 eV": 1.25, "2 eV": 0.84, "2.5 eV": 0.93, "3 eV": 0.97, "3.5 eV": 0.47, "4 eV": 0.26, "4.5 eV": 0.17, "5 eV": 0.13, "5.5 eV": 0.11, "6 eV": 0.06, "6.5 eV": 0.04, "7 eV": 0.0, "7.5 eV": 0.0, "8 eV": 0.0}}, "thermodynamics": {"method": "Our harmonic sums over the modes of cells 1 and 2, in r²SCAN without spin, by our plane-wave PAW DFT code, at constant volume and with no part for electrons or spins.", "known_error": "They weren't checked against measurements. They leave out anharmonicity, expansion, the glass transition and the configurational entropy.", "heat_capacity_j_per_g_k": {"100 K": 0.156, "150 K": 0.18, "200 K": 0.19, "250 K": 0.195, "300 K": 0.198, "400 K": 0.201, "500 K": 0.202, "600 K": 0.203}, "vibrational_entropy_at_300_k_j_per_k_and_mole_of_atoms": 41.3, "zero_point_energy_mev_per_atom": 22.8}, "notes_on_the_results": {"remarks": ["2 of the 6 melts showed Bragg peaks at first, and ended amorphous only when cooled again, faster.", "1 of the 6 melts ended with crystallites or stacked layers, and is left out."]}, "run_times": ["r²SCAN ground state and Kubo–Greenwood sums in our DFT code, 5 runs (100 atoms): 448 to 504 s each on 16 vCPUs (AMD EPYC).", "r²SCAN relaxation, perturbation theory and Allen–Feldman sums in our DFT code, 2 runs (100 atoms): 3,608 to 3,760 s each on 16 vCPUs (AMD EPYC)."]}